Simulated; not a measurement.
{"formula": "BaPaTaS6", "space_group": "P-31c", "property": "spin–orbit splittings at the band edges", "method": {"name": "r²SCAN with spin–orbit coupling", "program": "dft", "known_error": "In our tests on 11 semiconductors with no atom heavier than tellurium, r²SCAN's split-off energies were typically 5% under the measured ones (in Carrier and Wei, arXiv:cond-mat/0403409), while its gaps are usually too narrow, and its spin splittings have had only one test against measurement (Sakano et al., arXiv:1205.3005)."}, "notes": ["The bands, and so the gap, were made self-consistent with spin–orbit coupling, with no atom moved.", "The crystal has an inversion, which with time reversal keeps every level twofold, so no band's spins are split.", "Coordinates of k are in the reciprocal axes of the conventional cell.", "The remaining notes are on the crystal's structure and ground state.", "Few compounds of Pa have been made, so a missing competing phase is likelier than usual.", "The gap in r²SCAN+rVV10 is typically 20 to 30% too narrow, by our tests."], "caution": "Some of these results are doubtful; see the notes after them.", "values": {"r²SCAN_gap_without_the_coupling_eV": 1.8, "r²SCAN_gap_with_the_coupling_eV": 1.72, "valence_top_at": "Γ", "conduction_bottom_at": "near k = (0.67, −0.33, 0.33)", "valence_spin_splitting_meV": 0, "valence_spin_splitting_coefficient_α_eV_Å": 0, "conduction_spin_splitting_meV": 0, "conduction_spin_splitting_coefficient_α_eV_Å": 0}, "structure": {"cell": {"a": 6.66, "c": 13.103}, "sites": [["Ba", "2b", 0, 0, 0], ["Pa", "2c", "1/3", "2/3", 0.25], ["Ta", "2d", "2/3", "1/3", 0.25], ["S", "12i", 0.0205, 0.3956, 0.6381]], "relaxed_in": "r²SCAN+rVV10", "starting_structure": "a calculated one from the Alexandria database"}, "ground_state": {"method": "r²SCAN+rVV10", "program": "dft", "energy_above_hull_meV_per_atom": 52, "magnetic_order": "none"}, "notes_on_the_results": {"notes": ["Without the coupling, the valence edge at Γ has three levels within 220 meV. With it, the second pair of levels there lies 203 meV lower than the first, and the third 302 meV lower. The closest fit to one threefold level has a split-off energy of 134 meV. That doesn't count as a value, since without the coupling another level lies only 85 meV beyond them, and may be among those pairs.", "Without the coupling, the conduction edge isn't a threefold level that lies clear of the other bands, so it gets no split-off energy."]}, "run_times": {"this_property": ["r²SCAN single point, 2 runs (18 atoms): 19 s (32 k-points) and 35 s (108 k-points) on 4 vCPUs (Intel Xeon).", "r²SCAN single point with band energies, 2 runs (18 atoms, 32 k-points): 13 s (bands at 28 k-points) and 18 s (bands at 31 k-points) on 16 vCPUs (Intel Xeon).", "r²SCAN single point with band energies, 2 runs (18 atoms, 32 k-points, bands at 15 k-points): 29 to 33 s each on 4 vCPUs (Intel Xeon).", "r²SCAN+SOC single point with band energies (18 atoms, 32 k-points, with a search for the band edges over many further k-points): 9 s on 16 vCPUs (AMD EPYC).", "Together these used 18 vCPU-minutes."]}}